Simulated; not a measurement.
{"material": "amorphous SiO₂/largely crystalline HfO₂ with an oxide layer of 50% Na and 50% Ti", "family": "dipole layers between amorphous silica and largely crystalline hafnia", "design": {"dopant": "Ti", "codopant": "Na", "share": 50}, "added_cations_1e14_per_cm2": {"Na": 3.63, "Ti": 3.63}, "method": "Learned potentials made this structure. NEP89 quenched the two films, and PET-MAD relaxed them, and then, with every mass set to 25 u, melted the middle of the stack at 5000 K, held it at 3200 K for 4.5 ps, cooled it to 1400 K in 9 ps and then to 100 K, and relaxed it. r²SCAN at 500 eV (PAW, Γ point, dipole correction) then relaxed it for up to 12 steps, towards 0.12 eV/Å. Atoms tagged 0 stayed where the potentials put them, and those tagged 2 moved as one body. The undoped stacks' and crystalline oxides' values were calculated beforehand in the DFT code, with the same PAW files. A threshold shift is the vacuum step of a blank, which is the same stack with a layer of HfO₂, less this stack's.", "check_against_measurements": "This method missed its check: for six elements, differences between mean shifts were 0.32 V off, where 0.25 was allowed and predicting no change gives 0.44. That supports a large change's direction, and not its size. The other quantities are unchecked. No measured shift was compared for Na. Measured with Ti alone, in other stacks: about +0.25 V for 1 nm of its oxide (Maeng et al., Applied Physics Letters 96, 082905, 2010).", "limits": "There is no silicon channel, gate metal or fixed charge, and the layer was put at the interface by hand. The potentials have no explicit long-range electrostatics. PET-MAD's energies favour large dipoles more than r²SCAN's do, so it probably exaggerates differences between layers. The slab's free faces can set its gap. The melt's height is fixed by an assumed volume for each oxide, which the added thickness mostly repeats.", "note": "This is one small glass. Its step scatters from glass to glass by 0.6 to 1.2 V, depending on the layer, so only the mean of many is a prediction. A state's shares are as the DFT code divides it among the atoms, and another division would give other shares.", "zero_of_the_shifts": "The blank only adds HfO₂ to HfO₂, which should shift nothing, yet its vacuum step lies 0.26 ± 0.05 V from that of the stack with no layer, for an unknown cause. So the zero of these shifts is unsure by about that much, and those from the blank were mostly more negative than the measured ones.", "threshold_shift_of_all_cells_V": {"mean": -0.97, "standard_error": 0.075, "cells": 127, "mean_from_the_stack_with_no_layer": -0.704}, "r2SCAN": {"vacuum_step_hafnia_less_silica_eV": -0.39, "slab_gap_eV": 3.397, "highest_filled_state_shares": {"O": 0.96, "Si": 0.0, "Hf": 0.04, "Na": 0.0, "Ti": 0.0}, "lowest_empty_state_shares": {"O": 0.19, "Si": 0.0, "Hf": 0.03, "Na": 0.0, "Ti": 0.78}, "threshold_shift_V": -1.299, "largest_force_left_eV_per_angstrom": 0.082, "dopants": {"Na": {"effective_coordination_number": 4.92, "oxygen_bond_angstrom": 2.42, "share_of_its_oxygens_on_Si": 0.62, "share_of_its_oxygens_on_Hf": 0.33}, "Ti": {"effective_coordination_number": 4.46, "oxygen_bond_angstrom": 1.877, "share_of_its_oxygens_on_Si": 0.29, "share_of_its_oxygens_on_Hf": 0.43}}, "Si_O_Si_bridges": 43, "oxygens_on_one_Si": 10, "O_O_bonds": 0}, "structure_from_the_learned_potentials": {"cell_angstrom": [10.5, 10.5, 28.0], "elements": "O O O O O O O O O Si O O Si Si O Si Si Si O O O O O O O Si O O O O O Si O O O O O O O O O O Si Si Si O Si O O O Si O O O Si Si O O Si Si Si O Si O Si Si O O Si O Si Si O Hf O O O O O O O Hf Hf O O O Hf Hf O Hf O O O Hf Hf O Hf O O O Hf O O O O O O Hf O O O O Hf O O Hf O Hf Hf O O O O Hf O Hf O O O O O Hf O Hf Hf O Hf Hf O Hf O Hf O O Na O O Ti O Na O O Ti Ti O Na Ti Na O O O O", "tags": "100100010010101110101101110110001101111000110010000000101110111110110000222121121221112121122211111112121211212221111122122112111222221221222122111111111111111111", "positions_angstrom": [[2.59, 9.42, 12.228], [7.977, 2.748, 6.641], [0.426, 9.484, 7.223], [3.145, 2.327, 10.432], [2.584, 2.646, 5.513], [4.185, 0.449, 5.975], [9.515, 9.741, 5.037], [1.52, 5.592, 9.571], [2.039, 4.202, 7.54], [7.746, 1.691, 7.836], [8.499, 8.357, 11.476], [6.371, 1.012, 7.38], [3.38, 1.753, 8.868], [0.568, 9.525, 5.597], [6.466, 4.428, 13.166], [5.084, 4.346, 8.952], [1.501, 5.986, 11.156], [9.56, 9.828, 8.011], [8.284, 0.558, 11.366], [1.297, 8.131, 5.099], [8.499, 6.225, 9.858], [3.881, 0.287, 9.368], [8.597, 4.931, 5.399], [9.787, 9.574, 9.592], [7.504, 2.128, 9.38], [5.374, 3.581, 14.047], [0.085, 3.268, 6.011], [8.488, 5.873, 12.383], [4.971, 4.157, 10.575], [8.351, 9.051, 7.256], [9.152, 0.88, 7.841], [5.559, 10.349, 6.633], [4.319, 3.016, 12.865], [0.153, 6.915, 11.296], [2.138, 6.81, 7.275], [4.596, 8.638, 10.633], [4.211, 7.613, 13.3], [5.748, 1.694, 11.262], [2.778, 7.018, 11.214], [9.245, 4.48, 7.983], [2.243, 1.184, 7.666], [7.773, 6.522, 7.351], [9.043, 6.84, 11.254], [7.736, 7.541, 15.824], [9.147, 3.828, 6.475], [1.614, 5.299, 5.217], [4.516, 2.753, 11.287], [8.038, 7.598, 5.014], [1.598, 0.23, 5.264], [6.657, 4.666, 8.61], [1.607, 3.85, 6.021], [4.051, 5.562, 8.533], [10.165, 6.702, 6.379], [6.602, 9.758, 5.493], [7.018, 1.058, 10.509], [1.216, 6.734, 5.94], [1.71, 4.817, 12.161], [2.992, 2.653, 15.278], [5.039, 9.65, 9.449], [2.69, 1.112, 6.096], [7.84, 5.164, 13.654], [2.606, 9.221, 14.993], [9.257, 9.762, 11.181], [6.506, 10.187, 9.833], [3.601, 8.232, 11.918], [8.066, 5.465, 8.531], [4.469, 2.893, 8.332], [6.999, 7.13, 17.234], [8.619, 6.443, 5.978], [5.19, 9.317, 7.864], [2.451, 5.576, 8.288], [8.099, 9.102, 5.644], [5.494, 3.986, 21.169], [4.024, 7.487, 22.556], [2.729, 2.24, 22.931], [1.874, 3.935, 17.361], [5.171, 9.236, 22.982], [6.81, 5.824, 19.363], [10.076, 3.352, 16.332], [8.024, 3.988, 20.979], [8.73, 3.957, 14.192], [6.611, 5.736, 21.46], [1.36, 2.239, 21.456], [1.636, 2.179, 19.335], [1.561, 9.398, 19.394], [1.727, 0.517, 17.139], [1.361, 9.238, 21.454], [2.335, 7.551, 18.879], [10.422, 2.236, 22.983], [3.022, 0.405, 18.79], [9.184, 7.76, 16.56], [2.73, 9.241, 22.929], [2.728, 5.742, 22.93], [4.024, 0.486, 22.559], [8.166, 4.178, 18.893], [4.115, 2.231, 19.065], [3.068, 4.18, 18.935], [7.058, 8.859, 15.222], [4.449, 4.075, 17.322], [7.325, 3.599, 17.161], [6.434, 0.218, 15.26], [2.774, 7.488, 20.972], [3.95, 8.986, 18.725], [5.169, 5.736, 22.982], [2.458, 6.016, 15.397], [7.978, 5.739, 22.935], [6.815, 2.225, 19.317], [5.556, 2.361, 17.646], [0.244, 3.989, 21.17], [6.731, 8.873, 19.26], [0.245, 7.489, 21.169], [10.422, 9.238, 22.982], [9.275, 7.488, 22.562], [6.988, 0.821, 17.15], [9.336, 5.719, 18.592], [8.369, 2.67, 15.623], [9.626, 0.754, 17.076], [0.079, 9.334, 16.802], [4.023, 3.986, 22.56], [8.024, 0.488, 20.977], [1.32, 7.839, 17.227], [7.98, 2.24, 22.936], [8.026, 7.487, 20.977], [0.525, 2.219, 17.625], [1.587, 5.696, 19.392], [6.612, 2.238, 21.462], [4.563, 4.784, 14.723], [8.044, 1.015, 14.568], [9.298, 9.3, 18.66], [2.774, 0.488, 20.973], [5.496, 0.488, 21.169], [9.277, 0.487, 22.56], [0.245, 0.488, 21.165], [1.359, 5.74, 21.456], [5.341, 7.547, 18.357], [5.171, 2.237, 22.986], [6.612, 9.238, 21.459], [8.318, 0.652, 18.729], [5.498, 7.487, 21.168], [9.274, 3.987, 22.563], [7.98, 9.24, 22.934], [8.368, 7.483, 18.805], [2.772, 3.988, 20.975], [10.421, 5.738, 22.984], [1.446, 3.006, 13.273], [3.958, 6.176, 18.799], [6.02, 2.564, 15.141], [3.194, 0.709, 15.33], [4.573, 7.678, 16.442], [0.316, 5.722, 16.738], [1.657, 0.945, 14.099], [7.66, 6.296, 14.804], [3.203, 4.32, 15.926], [3.448, 7.57, 15.1], [10.5, 9.324, 14.838], [3.922, 5.429, 12.576], [1.203, 9.84, 13.579], [1.611, 9.601, 10.186], [0.068, 10.014, 12.035], [4.633, 0.357, 14.349], [4.337, 0.78, 16.951], [9.393, 2.423, 18.936]]}, "structure_after_r2SCAN": {"cell_angstrom": [10.5, 10.5, 28.0], "elements": "O O O O O O O O O Si O O Si Si O Si Si Si O O O O O O O Si O O O O O Si O O O O O O O O O O Si Si Si O Si O O O Si O O O Si Si O O Si Si Si O Si O Si Si O O Si O Si Si O Hf O O O O O O O Hf Hf O O O Hf Hf O Hf O O O Hf Hf O Hf O O O Hf O O O O O O Hf O O O O Hf O O Hf O Hf Hf O O O O Hf O Hf O O O O O Hf O Hf Hf O Hf Hf O Hf O Hf O O Na O O Ti O Na O O Ti Ti O Na Ti Na O O O O", "tags": "100100010010101110101101110110001101111000110010000000101110111110110000222121121221112121122211111112121211212221111122122112111222221221222122111111111111111111", "positions_angstrom": [[2.59, 9.554, 12.132], [7.977, 2.748, 6.641], [0.426, 9.484, 7.223], [3.138, 2.362, 10.405], [2.584, 2.646, 5.513], [4.185, 0.449, 5.975], [9.515, 9.741, 5.037], [1.541, 5.585, 9.583], [2.039, 4.202, 7.54], [7.746, 1.691, 7.836], [8.469, 8.415, 11.47], [6.371, 1.012, 7.38], [3.389, 1.782, 8.859], [0.568, 9.525, 5.597], [6.458, 4.599, 13.128], [5.086, 4.354, 8.938], [1.478, 6.068, 11.147], [9.56, 9.828, 8.011], [8.27, 0.612, 11.356], [1.297, 8.131, 5.099], [8.483, 6.272, 9.832], [3.911, 0.327, 9.34], [8.597, 4.931, 5.399], [9.761, 9.577, 9.582], [7.499, 2.163, 9.366], [5.362, 3.755, 13.999], [0.085, 3.268, 6.011], [8.555, 5.928, 12.343], [4.966, 4.18, 10.553], [8.351, 9.051, 7.256], [9.152, 0.88, 7.841], [5.559, 10.349, 6.633], [4.338, 3.137, 12.839], [0.146, 7.023, 11.192], [2.138, 6.81, 7.275], [4.614, 8.669, 10.605], [4.184, 7.742, 13.252], [5.72, 1.728, 11.24], [2.753, 7.106, 11.178], [9.245, 4.48, 7.983], [2.243, 1.184, 7.666], [7.773, 6.522, 7.351], [9.042, 6.914, 11.209], [7.722, 7.754, 15.693], [9.147, 3.828, 6.475], [1.614, 5.299, 5.217], [4.492, 2.794, 11.284], [8.038, 7.598, 5.014], [1.598, 0.23, 5.264], [6.657, 4.666, 8.61], [1.607, 3.85, 6.021], [4.051, 5.562, 8.533], [10.165, 6.702, 6.379], [6.602, 9.758, 5.493], [7.003, 1.104, 10.503], [1.216, 6.734, 5.94], [1.638, 4.944, 12.215], [2.934, 2.866, 15.219], [5.055, 9.682, 9.438], [2.69, 1.112, 6.096], [7.858, 5.274, 13.617], [2.58, 9.454, 14.884], [9.234, 9.814, 11.163], [6.519, 10.23, 9.811], [3.574, 8.335, 11.866], [8.066, 5.465, 8.531], [4.477, 2.909, 8.304], [6.969, 7.375, 17.097], [8.619, 6.443, 5.978], [5.19, 9.317, 7.864], [2.451, 5.576, 8.288], [8.099, 9.102, 5.644], [5.473, 4.253, 21.021], [4.004, 7.753, 22.408], [2.708, 2.506, 22.784], [1.849, 4.212, 17.261], [5.15, 9.503, 22.834], [6.779, 6.089, 19.215], [10.231, 3.478, 15.99], [8.003, 4.254, 20.831], [8.708, 4.027, 14.113], [6.59, 6.003, 21.312], [1.339, 2.506, 21.309], [1.629, 2.421, 19.193], [1.536, 9.658, 19.235], [1.704, 0.757, 17.002], [1.34, 9.505, 21.306], [2.317, 7.811, 18.735], [10.401, 2.503, 22.835], [3.019, 0.651, 18.656], [9.149, 8.055, 16.441], [2.709, 9.508, 22.781], [2.707, 6.009, 22.782], [4.003, 0.753, 22.411], [8.122, 4.464, 18.749], [4.104, 2.48, 18.901], [3.066, 4.451, 18.805], [7.006, 9.033, 15.049], [4.438, 4.337, 17.191], [7.375, 3.823, 17.003], [6.366, 0.398, 15.147], [2.753, 7.755, 20.824], [3.94, 9.24, 18.602], [5.148, 6.002, 22.834], [2.402, 6.234, 15.3], [7.958, 6.006, 22.788], [6.803, 2.493, 19.162], [5.536, 2.606, 17.47], [0.223, 4.255, 21.022], [6.722, 9.127, 19.11], [0.224, 7.755, 21.021], [10.402, 9.505, 22.834], [9.254, 7.754, 22.414], [7.0, 1.073, 17.004], [9.3, 5.989, 18.433], [8.422, 2.726, 15.594], [9.581, 1.06, 16.893], [0.073, 9.609, 16.703], [4.002, 4.252, 22.412], [8.004, 0.754, 20.829], [1.311, 8.098, 17.067], [7.96, 2.506, 22.789], [8.005, 7.753, 20.83], [0.555, 2.476, 17.471], [1.567, 5.971, 19.242], [6.591, 2.505, 21.314], [4.531, 4.975, 14.621], [7.935, 1.196, 14.404], [9.285, 9.601, 18.519], [2.753, 0.755, 20.825], [5.475, 0.755, 21.022], [9.256, 0.753, 22.412], [0.225, 0.754, 21.018], [1.339, 6.006, 21.308], [5.328, 7.786, 18.248], [5.15, 2.504, 22.838], [6.591, 9.504, 21.311], [8.305, 0.95, 18.6], [5.477, 7.754, 21.021], [9.253, 4.254, 22.415], [7.959, 9.507, 22.787], [8.353, 7.772, 18.655], [2.751, 4.255, 20.827], [10.401, 6.005, 22.836], [0.819, 3.396, 13.603], [3.942, 6.42, 18.674], [5.947, 2.747, 15.127], [3.168, 0.948, 15.191], [4.52, 7.918, 16.344], [0.288, 5.983, 16.582], [1.659, 1.182, 13.926], [7.727, 6.453, 14.733], [3.164, 4.553, 15.808], [3.387, 7.784, 15.018], [10.474, 9.62, 14.747], [3.924, 5.537, 12.484], [1.212, 10.052, 13.494], [1.577, 9.753, 10.14], [0.066, 10.099, 11.957], [4.592, 0.571, 14.2], [4.344, 0.976, 16.807], [9.39, 2.728, 18.74]]}, "run_times": ["melt and quench of 2 cells with the learned potential PET-MAD, 64 runs (162 atoms): 1,758 to 5,861 s each on 4 vCPUs (AMD EPYC, Intel Xeon).", "r²SCAN relaxation, 127 runs (162 atoms): 90 to 885 s each on 16 vCPUs (AMD EPYC, Intel Xeon).", "HSE06 single point, 4 runs (162 atoms): 445 to 780 s each on 16 vCPUs (AMD EPYC, Intel Xeon)."]}